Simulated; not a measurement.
{"formula": "NaV6O11", "space_group": "Cmc2_1", "property": "magnetic ground state among collinear orders", "method": {"name": "r²SCAN+U (U = 1 eV on V)", "program": "dft", "known_error": "On oxides and halides with a U in our tests, it told rightly whether a magnet has a net moment or is an antiferromagnet in 158 of 184, missed measured ordered moments by 0.3 μB on average, and gave an order to 10 of 11 that really have none. Its competing phases and elements may have used any of our builds. Put on one zero, their energies agreed within 0.13 meV per atom in nine of ten, but about one magnetic run in fifty ended in another state."}, "notes": ["The moments are spins alone, and a site's is that within a sphere whose radius is about 0.4 of its atom's shortest bond.", "A label such as V1 counts that element's sites, in the structure's order.", "In our tests on oxides, the gap in r²SCAN with a U missed measured ones by 0.5 eV on average, and was about as often too wide as too narrow."], "caution": "Some of these results are doubtful; see the notes after them.", "values": {"magnetic_order": "ferromagnetic", "kind_of_order_is_decided_in_this_method": true, "net_moment_μB_per_formula_unit": 9.0, "magnetisation_T": 0.56, "site_moments_μB": {"V1": 0.96, "V2": 0.86, "V4": 1.41, "V3": 1.47, "V5": 1.21, "O4": -0.05, "O3": -0.08, "O5": -0.07, "O8": -0.05, "O7": -0.03}, "list_of_orders": [{"order": "parallel spins", "energy_meV_per_magnetic_atom": 0}, {"order": "spins opposed in none of the V3–V4 pairs at 2.71 Å, all of the V1–V5 pairs at 2.91 Å, all of the V1–V4 pairs at 3.43 Å, none of the V2–V4 pairs at 3.58 Å, none of the V2–V3 pairs at 3.60 Å and none of the V2–V4 pairs at 3.65 Å", "energy_meV_per_magnetic_atom": 9.2}, {"order": "spins opposed in all of the V3–V4 pairs at 2.71 Å, none of the V1–V5 pairs at 2.91 Å, none of the V1–V4 pairs at 3.43 Å, none of the V2–V4 pairs at 3.58 Å, all of the V2–V3 pairs at 3.60 Å and none of the V2–V4 pairs at 3.65 Å", "energy_meV_per_magnetic_atom": 10.4}, {"order": "spins opposed in all of the V3–V4 pairs at 2.71 Å, none of the V1–V5 pairs at 2.91 Å, none of the V1–V4 pairs at 3.43 Å, all of the V2–V4 pairs at 3.58 Å, none of the V2–V3 pairs at 3.60 Å and all of the V2–V4 pairs at 3.65 Å", "energy_meV_per_magnetic_atom": 13.5}]}, "structure": {"cell": {"a": 5.7, "b": 10.143, "c": 13.044}, "sites": [["Na", "4a", 0, 0.157, 0.0069], ["V", "4a", 0, 0.0063, 0.2634], ["V", "4a", 0, 0.1682, 0.5142], ["V", "4a", 0, 0.5021, 0.9104], ["V", "4a", 0, 0.5021, 0.6178], ["V", "8b", 0.2592, 0.2534, 0.2655], ["O", "4a", 0, 0.1582, 0.6755], ["O", "4a", 0, 0.165, 0.3528], ["O", "4a", 0, 0.3276, 0.8471], ["O", "4a", 0, 0.3196, 0.1879], ["O", "4a", 0, 0.339, 0.5173], ["O", "8b", 0.2309, 0.4297, 0.0159], ["O", "8b", 0.2342, 0.0862, 0.8446], ["O", "8b", 0.2477, 0.0832, 0.1905]], "relaxed_in": "r²SCAN+U (U = 1 eV on V)", "starting_structure": "a calculated one from the Materials Project"}, "ground_state": {"method": "r²SCAN+U", "program": "dft", "energy_above_hull_meV_per_atom": 27}, "notes_on_the_results": {"notes": ["By their coarse meshes of k-points, the list's energies can be several meV off.", "The pairs that O bridges at over 140° are V–O–V at 3.65 Å (143°).", "This is the lowest state found from 52 collinear starts. The list's distances and energies, per V, are from rougher runs with fewer k-points, on the structure relaxed from parallel spins. The list leaves out further states, from +10.6 up.", "The electrons with a U may settle in several states, and this is the lowest that a search found in this cell."]}}